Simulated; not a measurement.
{"formula": "CsLiZrS3", "space_group": "Cmcm", "property": "electric field gradients and quadrupole couplings", "method": {"name": "r²SCAN", "program": "dft", "known_error": "In our tests on 74 crystals, 83 quadrupole couplings of various elements lay typically 10% from the measured ones, and within 25% four times in five, though small ones can be far off."}, "notes": ["The gradients are for atoms at rest. Vzz is the tensor's principal value of largest size. A coupling is the size of eQVzz/h, for the isotope's tabulated quadrupole moment Q (Stone, IAEA, INDC(NDS)-0833, 2021). A site's number counts its element's sites in the structure's order.", "The remaining notes are on the crystal's structure and ground state.", "The gap in r²SCAN is typically 20 to 30% too narrow, by our tests."], "structure": {"cell": {"a": 3.846, "b": 15.249, "c": 10.089}, "sites": [["Cs", "4c", 0, 0.2626, 0.25], ["Li", "4c", 0, 0.5418, 0.25], ["Zr", "4a", 0, 0, 0], ["S", "4c", 0, 0.9555, 0.25], ["S", "8f", 0, 0.3891, 0.5433]], "relaxed_in": "r²SCAN", "starting_structure": "a calculated one, made by putting other elements into a structure from the Materials Project or the Crystallography Open Database and relaxing it with the learned potential PET-OMat"}, "values": {"sites": {"Cs": {"Vzz_1e21_V_per_m2": 9.98, "asymmetry": 0.3, "isotope": "133Cs", "quadrupole_coupling_size_MHz": 0.828, "highest_NQR_line_MHz": 0.176}, "Li": {"Vzz_1e21_V_per_m2": -0.029, "asymmetry": 0.75, "Vzz_axis": "along c", "isotope": "7Li", "quadrupole_coupling_size_MHz": 0.028, "highest_NQR_line_MHz": 0.015}, "Zr": {"Vzz_1e21_V_per_m2": 2.99, "asymmetry": 0.64, "isotope": "91Zr", "quadrupole_coupling_size_MHz": 12.7, "highest_NQR_line_MHz": 3.58}, "S1": {"Vzz_1e21_V_per_m2": 3.51, "asymmetry": 0.43, "isotope": "33S", "quadrupole_coupling_size_MHz": 5.9, "highest_NQR_line_MHz": 3.04}, "S2": {"Vzz_1e21_V_per_m2": 1.59, "asymmetry": 0.73, "isotope": "33S", "quadrupole_coupling_size_MHz": 2.66, "highest_NQR_line_MHz": 1.45}}}, "ground_state": {"method": "r²SCAN", "program": "dft", "energy_above_hull_meV_per_atom": 7, "magnetic_order": "none"}, "run_times": {"this_property": ["r²SCAN single point with electric field gradients (12 atoms, 144 k-points): 18 s on 4 vCPUs (Intel Xeon)."]}}